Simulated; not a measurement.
{"formula": "Sr2O(CN2)", "space_group": "R-3m", "property": "point defect", "of": {"defect": "F on O's site"}, "method": {"name": "HSE06 supercell at one k-point, with the atoms held where r²SCAN left them after a search in PBEsol, and corrected for its size", "program": "VASP 6.6.1, with our DFT code for the band gap and the permittivities, and pydefect 0.10.1 for the correction"}, "notes": ["Charges from +1 to −1 were calculated, in a supercell of 48 atoms whose images lie 9.9 Å apart. There, at one mean-value k-point, away from Γ, VASP relaxed eleven defect structures with PBEsol, and then, with r²SCAN, the best at each charge that the defect held. A relaxation stops, often at its first step in the second functional, once it is predicted to gain under 4 meV more in the first or 8 meV in the second, and that gain is counted. One that runs out of steps may have up to 50 meV left. The size correction (after Kumagai and Oba) uses a static permittivity of 10.6 to 11.8 by axis.", "Only the nearest neighbours are listed, so longer bonds may be left out.", "The remaining notes are on the crystal's structure and ground state.", "The gap in r²SCAN is typically 20 to 30% too narrow, by our tests."], "caution": "Some of these results are doubtful; see the notes after them.", "values": {"host_band_gap_eV": 4.91, "stable_charges": [1, 0], "further_charges_may_be_stable": true, "transition_levels": [{"charges": "+1/0", "above_valence_band_eV": 4.53, "below_conduction_band_eV": 0.38}]}, "structure": {"cell": {"a": 3.806, "c": 24.217}, "sites": [["Sr", "6c", 0, 0, 0.2268], ["C", "3a", 0, 0, 0], ["O", "3b", 0, 0, 0.5], ["N", "6c", 0, 0, 0.0507]], "relaxed_in": "r²SCAN", "starting_structure": "a calculated one, made by putting other elements into a structure from the Materials Project or the Crystallography Open Database and relaxing it with the learned potential PET-OMat"}, "ground_state": {"method": "r²SCAN", "program": "our DFT code", "energy_above_hull_meV_per_atom": 27, "magnetic_order": "none"}, "notes_on_the_results": {"notes": ["VASP then ran HSE06 on four of the defect's structures and on the perfect cell, with the atoms held. Those are the states that were stable in r²SCAN or might become so, and the hybrid hasn't tested any other charge. The valence-band top is the perfect cell's highest level, moved by r²SCAN's step from its k-point to the true top, and the gap of 4.9 eV is HSE06's by our DFT code.", "As the Fermi level rises through the gap, the defect's charge goes from +1 to 0. (+1/0) lies 4.53 eV above the valence-band top and 0.38 eV below the conduction-band bottom. No negative state was found to be stable in the gap (but no starting structure put a second electron into the first one's distortion).", "Counting from the valence-band top, the study from r²SCAN's energies, in the same gap, has (+1/0) at 4.29 eV. That study's energy at a charge of 0 isn't plain r²SCAN's, whose self-interaction tends to spread a carrier. The trapped electron's energy is taken from its orbital, as calculated in the same structure without that carrier. Not all of that study's levels are settled.", "At a charge of +1, it has 6 Sr at 2.76 Å, where O had 6 Sr at 2.64 Å. At a charge of 0, with one unpaired electron and 60% of the atoms' spin on three Sr, it has 4 Sr at 2.40 to 2.72 Å, where O had 6 Sr at 2.64 Å (of which 2 Sr are now 3.30 to 3.43 Å away), and lies 0.7 Å off the site.", "With self-interaction taken out, the study in r²SCAN traps an electron 0.63 eV from the conduction-band bottom, at a charge of 0. Methods can differ by half an eV or more on such a carrier, even on one structure.", "At a charge of −1 the extra electrons spread widely from each of the search's usual starting structures that settled in PBEsol, whose conduction band lies too low. So four distorted starting structures were relaxed again at a k-point where that band lies 0.13 eV higher. The lowest structure that kept those electrons localised was relaxed in r²SCAN at the usual k-point, and kept them there too.", "HSE06 often makes so wide a gap too narrow, by a few tenths of an eV or, in the widest, by over 2 eV, so levels may lie further from one edge or both than is given, and one just inside the true gap may be missed."], "on_the_method": {"known_error": "Twenty donors' levels were 0.13 eV from measured ones on average, but the eight deeper than 0.1 eV were 0.3 off and the worst 1.2."}}, "run_times": {"this_property": ["Our DFT code, r²SCAN single point (6 atoms, 100 k-points): 4 s on 4 vCPUs (AMD EPYC).", "Our DFT code, HSE06 single point with band energies (6 atoms, 50 k-points, bands at 2 k-points): 16 s on 16 vCPUs (AMD EPYC).", "Our DFT code, r²SCAN single point with band energies (6 atoms, 256 k-points, bands at 4 k-points): 6 s on 4 vCPUs (AMD EPYC).", "Our DFT code, r²SCAN DFPT Γ-point phonons, permittivity and Born charges with their ground state (6 atoms, 100 k-points, further k-points of its own for the field's response): 22 s on 4 vCPUs (AMD EPYC).", "pydefect, finite-size charge corrections, 17 runs: 2 to 3 s each on 4 vCPUs, summing to 42 s.", "Its runs, timed or not, include those on the perfect crystal, and the semilocal search for the defect's structures."]}}